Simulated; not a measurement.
{"formula": "Cu2Ag2AuZn2", "space_group": "C2/m", "property": "Mössbauer parameters", "of": {"nucleus": "197Au"}, "method": {"name": "r²SCAN", "program": "dft", "known_error": "Those of linear gold(I) were 11 to 38% too small, and those of square-planar gold(III) up to 1.9 mm/s off, most of all where the measured one is near zero."}, "notes": ["Spin–orbit coupling is left out, which can move the gradients at and beside Au. In our tests it moved some heavy elements' by next to nothing, and Bi's in Bi₂Se₃ by over half.", "Where the asymmetry is near 1, the signs and Vzz's axis say little."], "structure": {"cell": {"a": 8.464, "b": 3.94, "c": 6.28, "beta": 101.29}, "sites": [["Cu", "4i", 0.1425, 0, 0.437], ["Ag", "4i", 0.4168, 0, 0.2864], ["Au", "2a", 0, 0, 0], ["Zn", "4i", 0.2932, 0, 0.8303]], "relaxed_in": "r²SCAN", "starting_structure": "a calculated one from the Alexandria database"}, "values": {"sites": {"Au": {"isomer_shift_mm_per_s": null, "quadrupole_splitting_mm_per_s": 1.0, "Vzz_1e21_V_per_m2": 8.45, "asymmetry": 0.84, "Vzz_axis": "at 53° to its shortest bond (to Zn)"}}}, "ground_state": {"method": "r²SCAN", "program": "dft", "energy_above_hull_meV_per_atom": 62, "magnetic_order": "none"}, "notes_on_the_results": {"notes": ["The parameters are for atoms at rest. Velocities are for the γ ray of 77.3 keV. The splitting has the sign of eQVzz, for the ground level's tabulated quadrupole moment Q of +547 mb (Stone, IAEA, INDC(NDS)-0833, 2021).", "At Au the isomer shift comes out as +2.29 mm/s.", "By Löwdin's projections in the DFT code, Au's d orbitals hold 9.78 electrons, and dxy + dx²−y² − (dxz + dyz)/2 − dz² is 0.00, with z along the axis of Vzz. These counts move charge from anions to cations, so they compare only between sites with like neighbours, and to about 0.03 electron. A positive imbalance makes Vzz more positive, but uneven p orbitals, which aren't counted, often outweigh it.", "The isomer shift is against a source in Pt, from the density at the nucleus by a straight line that is fitted to the measured shifts of 12 sites. It misses those by nearly a fifth of their range, so the shift isn't given as a value."]}, "run_times": {"this_property": ["r²SCAN single point with electric field gradients (7 atoms, 4,032 k-points): 34 s on 16 vCPUs (Intel Xeon).", "r²SCAN single point with electric field gradients on a coarser k-mesh as a check (7 atoms, 1,920 k-points): 1.7 min on 4 vCPUs (Intel Xeon).", "r²SCAN single point (7 atoms, 972 k-points): 19 s on 16 vCPUs (AMD EPYC).", "Together these used 21 vCPU-minutes."]}}